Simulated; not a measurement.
{"material": "amorphous Si₇₆Al₂₄ oxide", "nominal_atomic_percent": {"Al": 8.33, "O": 65.28, "Si": 26.39}, "how_its_cells_were_made": "The learned potential PET-MAD-S 1.6 cooled 6 melts of about 98 atoms (starting temperature 4000 to 4500 K) at 89 to 99 K/ps, with its pressure corrected to DFT's, to 45% of their starting temperature, and then to 300 K in a few ps. VASP, in r²SCAN+rVV10 without spin, then relaxed each glass's atoms and volume at 0 K. Springs kept the hot anions from pairing. So fast a quench leaves more disorder than a real glass has, and the composition may really crystallise or unmix.", "cell": "Number 2 of 6. One cell's values scatter about the glass's.", "atoms_in_the_cell": {"Al": 8, "O": 64, "Si": 26}, "structure": {"method": "A learned potential's quench, last relaxed in r²SCAN+rVV10 by our DFT code.", "cubic_cell_side_angstrom": 11.446, "positions_angstrom": {"Al": [[10.36, 9.95, 0.74], [8.1, 0.78, 6.01], [5.05, 8.65, 4.52], [10.42, 6.16, 8.84], [5.62, 2.98, 6.26], [10.9, 7.72, 6.69], [4.62, 10.41, 7.39], [5.27, 1.65, 0.59]], "O": [[7.53, 0.07, 7.47], [8.6, 9.32, 8.68], [3.98, 0.49, 0.76], [7.2, 5.92, 6.12], [1.77, 6.06, 11.27], [5.1, 7.54, 5.85], [8.79, 6.12, 8.27], [4.1, 6.63, 10.36], [3.95, 8.19, 3.3], [3.61, 3.86, 3.96], [2.78, 1.76, 2.72], [9.21, 2.48, 8.63], [10.7, 5.19, 10.17], [11.37, 9.32, 2.0], [10.95, 9.33, 6.13], [3.23, 9.52, 7.81], [2.89, 2.12, 9.38], [9.23, 9.78, 4.15], [9.72, 0.32, 5.72], [4.93, 4.84, 5.85], [7.09, 11.38, 4.69], [6.79, 0.94, 0.84], [7.47, 2.44, 6.34], [4.65, 2.97, 7.66], [4.3, 9.46, 10.19], [8.67, 0.68, 10.46], [1.85, 6.62, 2.33], [5.44, 6.25, 8.1], [10.99, 10.4, 8.94], [6.8, 10.29, 10.74], [2.05, 8.09, 9.67], [2.84, 6.35, 4.7], [9.66, 6.86, 5.86], [6.38, 7.74, 10.11], [5.2, 1.65, 5.24], [8.76, 10.56, 1.13], [1.49, 8.58, 3.98], [0.2, 5.97, 7.37], [1.16, 3.42, 10.73], [2.0, 10.71, 9.88], [9.16, 4.28, 6.61], [0.91, 3.51, 8.14], [2.62, 4.24, 1.61], [4.88, 2.96, 1.67], [6.99, 3.81, 8.31], [0.42, 1.29, 9.34], [0.22, 10.87, 4.13], [4.67, 0.44, 8.27], [4.88, 10.35, 5.59], [6.06, 5.06, 10.38], [0.09, 4.76, 1.22], [7.67, 9.25, 6.19], [10.73, 7.88, 8.49], [2.4, 5.62, 8.7], [2.32, 4.5, 6.28], [7.76, 3.14, 10.72], [10.06, 8.79, 10.87], [10.18, 2.82, 11.21], [4.67, 11.4, 3.24], [5.36, 2.4, 10.11], [6.05, 9.56, 8.26], [6.6, 8.97, 3.81], [2.25, 10.63, 2.44], [11.35, 11.2, 0.01]], "Si": [[3.5, 3.2, 2.45], [9.02, 2.22, 10.27], [5.53, 6.42, 9.71], [10.08, 9.15, 9.33], [5.39, 0.2, 4.63], [1.46, 4.92, 7.59], [0.95, 9.86, 3.07], [2.54, 6.59, 9.99], [6.52, 3.63, 9.87], [5.88, 9.27, 9.96], [2.55, 7.45, 3.52], [1.36, 2.58, 9.38], [11.2, 4.08, 11.22], [7.58, 9.94, 7.65], [7.77, 11.32, 0.16], [3.36, 4.9, 5.13], [0.47, 11.25, 9.98], [2.87, 9.46, 9.38], [8.33, 3.27, 7.54], [4.35, 1.9, 8.79], [7.71, 9.72, 4.62], [5.68, 6.24, 6.51], [8.71, 5.87, 6.68], [10.44, 10.45, 5.09], [1.58, 5.43, 1.29], [3.37, 0.31, 2.24]]}}, "density": {"method": "The volume that VASP's r²SCAN+rVV10 gave after the learned potential's quench.", "known_error": "It was 4% from the measured density (root mean square) in 45 oxide glasses and dense films.", "caution": "Some of these results are doubtful; see the notes after them.", "g_per_cm3": 2.18, "notes_on_the_results": {"caution": ["In this cell, 11% of the volume lies over 2.2 Å from any atom, where another cell of this glass has 2%. Such holes can put the density, the conductivity and the dielectric constants far under a dense film's."]}}, "thermal_conductivity": {"method": "Calculated by the harmonic theory of Allen and Feldman, in r²SCAN+rVV10 without spin, by our plane-wave PAW DFT code. That relaxed the cell's atoms again at its volume, to 0.003 eV/Å, and found its force constants by perturbation theory, at 500 eV and Γ. They were interpolated to 4×4×4 wavevectors, with the long-ranged forces of the Born charges. A mode's diffusivity sums its couplings to the others by the heat flux, and we gave that sum's delta function a Gaussian's standard deviation of 1.5 meV, which is four spacings of the lower half of the modes. The modes have Bose–Einstein statistics, and the structure is frozen at every temperature. Anharmonicity, the long free paths of sound waves, any electrons' heat and a film's interfaces are left out.", "known_error": "It usually reads low, and it failed its check on films. For about 55 bulk oxide glasses at room temperature, it gave a median 0.8 of the measured value, and 0.65 to 1.1 for eight in ten. About a quarter of those were measured as diffusivities, which we multiplied by our own heat capacities. For 19 oxide and nitride films the median was 0.8 too, but that range was 0.5 to 1.6, and it predicted the changes between one laboratory's films no better than assuming none. In–Zn and In–Ga–Zn oxides read 0.45 to 0.75, and no oxide of Hf or Zr could be checked. Other temperatures are nearly unchecked, and the cold values can be much lower still, as Si₃N₄'s was at 100 K.", "at_300_k_w_per_m_k": 0.784, "along_x_y_and_z_at_300_k_w_per_m_k": [0.871, 0.911, 0.572], "by_temperature_w_per_m_k": {"100 K": 0.377, "150 K": 0.532, "200 K": 0.642, "250 K": 0.723, "300 K": 0.784, "400 K": 0.87, "500 K": 0.924, "600 K": 0.96}}, "dielectric_response": {"method": "Perturbation theory in r²SCAN+rVV10 by our DFT code, on a shifted 2×2×2 mesh, with the ions' part from the harmonic modes at Γ. One soft mode can dominate that part in a cell.", "known_error": "These weren't themselves checked against measurements. In 356 oxide cells both constants were a median 2% above those of a method in VASP, whose static constant erred by about 25% against measured oxides. That one was 1.6 to 1.8 times too high for five of nine films with much La or Zr, and only 0.4 to 0.6 of the four highest measured constants, those of Nb₂O₅, SrTa₂O₆, LaLuO₃ and a bismuth borate.", "electronic_dielectric_constant": 2.14, "static_dielectric_constant": 4.09, "mean_born_charges_e": {"Al": 2.6, "O": -1.59, "Si": 3.13}}, "run_times": ["r²SCAN+rVV10 relaxation, perturbation theory with a field and Allen–Feldman sums in our DFT code (98 atoms): 665 s on 16 vCPUs (AMD EPYC)."]}